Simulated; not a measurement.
{"formula": "CsAgCdCl4", "space_group": "P2_1/m", "property": "relaxed structure and formation energy", "method": {"name": "r²SCAN+rVV10", "program": "dft"}, "notes": ["A learned potential took the relaxation's first steps, and DFT finished it. No distortion of lower symmetry was looked for, except any that an order of spins or orbitals brings, so the crystal may be unstable against one.", "The hull is built from a list of measured and predicted phases of these elements, in the same method. Most of those were relaxed by a learned potential and then loosely by DFT, which in a few left the potential's cell as it was.", "In our tests the cohesive energies of 22 transition metals missed by 0.4 eV per atom on average, and a compound carries its elements' errors in proportion.", "A label such as Cl1 counts that element's sites, in the structure's order.", "The formation energy is relative to bcc Cs, fcc Ag, hcp Cd and Cl₂ molecules.", "Our list of phases has no other structure of this formula, so none was compared.", "r²SCAN+rVV10 puts Cu's and Ag's filled d levels too high, so such a compound's gap is typically 1 to 2 eV too narrow, and can close."], "values": {"formation_energy_eV_per_atom": -1.442, "energy_above_hull_meV_per_atom": 82, "cohesive_energy_eV_per_atom": 2.95, "band_gap_eV": 2.84, "gap_is_direct": false, "least_direct_gap_eV": 2.87, "density_g_per_cm3": 4.03, "volume_Å3_per_atom": 29.14, "magnetic_order": "none", "dimensions_of_bonding": 3, "is_polar": false, "nearest_neighbours_Å": {"Cd–Cl": 2.42, "Ag–Cl": 2.57, "Cs–Cl": 3.37}, "neighbours": {"Cs": "9 Cl at 3.37 to 3.75 Å", "Ag": "5 Cl (1 at 2.57, 2 at 2.72 and 2 at 2.75 Å) and 1 Cd at 3.09 Å", "Cd": "4 Cl (1 at 2.42, 1 at 2.45 and 2 at 2.53 Å) and 1 Ag at 3.09 Å [CdCl₄ tetrahedron, angles 91 to 120°]", "Cl1": "1 Cd at 2.42 Å, 1 Ag at 2.57 Å (Cd–Cl–Ag 101°) and 1 Cs at 3.37 Å", "Cl2": "1 Cd at 2.45 Å and 4 Cs (1 at 3.42, 1 at 3.57 and 2 at 3.61 Å)", "Cl3": "1 Cd at 2.53 Å, 2 Ag at 2.72 and 2.75 Å and 2 Cs at 3.63 and 3.75 Å"}, "shortest_distances_of_other_pairs_Å": {"Ag–Ag": 3.99}, "lowest_mixture_of_other_formulas": [{"formula": "CsCdCl3", "space_group": "P6_3/mmc", "share_of_atoms": 0.714, "formation_energy_eV_per_atom": -1.864, "structure_is_from": "the Materials Project"}, {"formula": "AgCl", "space_group": "Fm-3m", "share_of_atoms": 0.286, "formation_energy_eV_per_atom": -0.673, "structure_is_from": "the Materials Project"}], "energy_above_that_mixture_meV_per_atom": 82}, "structure": {"cell": {"a": 6.381, "b": 7.131, "c": 9.326, "beta": 106.02}, "sites": [["Cs", "2e", 0.2457, 0.25, 0.0583], ["Ag", "2e", 0.1447, 0.25, 0.5124], ["Cd", "2e", 0.7721, 0.25, 0.6649], ["Cl", "2e", 0.4952, 0.25, 0.4272], ["Cl", "2e", 0.6683, 0.25, 0.8993], ["Cl", "4f", 0.0619, -0.0025, 0.7079]], "relaxed_in": "r²SCAN+rVV10", "before_relaxation": {"source": "a calculated one from the Alexandria database", "space_group": "P2_1/m", "cell": {"a": 6.818, "b": 7.526, "c": 9.311, "beta": 104.15}, "sites": [["Cs", "2e", 0.2436, 0.25, 0.0546], ["Ag", "2e", 0.1316, 0.25, 0.5077], ["Cd", "2e", 0.7554, 0.25, 0.6691], ["Cl", "2e", 0.4831, 0.25, 0.4418], ["Cl", "2e", 0.6777, 0.25, 0.9159], ["Cl", "4f", 0.0273, 0.0076, 0.7009]]}}, "notes_on_the_results": {"notes": ["Through its 5 Cl, Ag shares edges with 2 Ag and 1 Cd, and corners with 3 Cd. Through its 4 Cl, Cd shares an edge with 1 Ag, and corners with 3 Ag. That count leaves out Cs.", "No moments survive from a start with parallel spins.", "The band gap is indirect, from the zone-boundary point k = (0, 0, 0.5) to Γ. The least direct gap lies at Γ. Here k is in the reciprocal axes of the conventional cell."], "on_the_method": {"known_error": "On compounds with a large volume per atom in our tests, it missed measured formation enthalpies by 0.06 eV per atom and volumes by 1.7% on average. Its competing phases and elements may have used any of our builds. Put on one zero, their energies agreed within 0.13 meV per atom in nine of ten, but about one magnetic run in fifty ended in another state."}}, "run_times": {"relaxation_and_ground_state": ["The learned potential PET-MAD, first guess at the structure, which DFT may not use (14 atoms): 22 s on 4 vCPUs (AMD EPYC).", "r²SCAN+rVV10 single point (14 atoms, 24 k-points, spin-polarised): 14 s on 4 vCPUs (AMD EPYC).", "r²SCAN+rVV10 single point (14 atoms, 90 k-points): 14 s on 16 vCPUs (Intel Xeon).", "r²SCAN+rVV10 relaxation (14 atoms, 24 k-points, 7 steps): 16 s on 16 vCPUs (AMD EPYC).", "r²SCAN+rVV10 single point with band energies, 2 runs (14 atoms, 24 k-points): 14 s (bands at 35 k-points) and 19 s (bands at 85 k-points) on 16 vCPUs (Intel Xeon).", "Together these used 19 vCPU-minutes."]}}